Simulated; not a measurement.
{"formula": "SrCu9Si2", "space_group": "I4_1/amd", "property": "plasma frequency and Fermi velocity", "method": {"name": "r²SCAN", "program": "The DFT code and BoltzTraP2 26.3.1", "known_error": "In our tests on 28 metals, its plasma frequencies missed the measured ones by 13% in the median and were mostly too high, most of all in the magnets Fe and FeSn, at 1.7 and 2.6 times the measured."}, "notes": ["BoltzTraP2 interpolated the bands from 3272 irreducible k-points. The sums over the Fermi surface are at 300 K, without spin–orbit coupling. The plasma frequency is Drude's, unscreened. All electrons are taken to have one mean free path λ, which isn't calculated. Correlations that make electrons heavier are left out."], "values": {"plasma_frequency_eV": 3.93, "rms_fermi_velocity_1e5_m_per_s": 4.43, "resistivity_times_mean_free_path_1e-16_ohm_m2": 15.1, "lowest_plasma_frequency_eV": 3.79, "highest_plasma_frequency_eV": 4.19, "resistivity_times_mean_free_path_along_best_axis_1e-16_ohm_m2": 13.5, "resistivity_times_mean_free_path_along_worst_axis_1e-16_ohm_m2": 16.0}, "structure": {"origin_choice": 2, "cell": {"a": 10.097, "c": 6.437}, "sites": [["Sr", "4a", 0, 0.75, 0.125], ["Cu", "4b", 0, 0.25, 0.375], ["Cu", "32i", 0.1242, 0.0434, 0.1927], ["Si", "8d", 0, 0, 0.5]], "relaxed_in": "r²SCAN", "starting_structure": "a calculated one from the Alexandria database"}, "ground_state": {"method": "r²SCAN", "program": "dft", "energy_above_hull_meV_per_atom": 32, "magnetic_order": "none"}, "notes_on_the_results": {"notes": ["The plasma frequency is 3.79 eV in the ab plane and 4.19 along c, with a root mean square of 3.93. On their own k-mesh, these sums have 0.41 states per eV and atom at the Fermi level.", "The resistivity times λ is 16.0 × 10⁻¹⁶ Ω m² in the ab plane and 13.5 along c, with a harmonic mean of 15.1."]}, "run_times": {"this_property": ["r²SCAN single point with band energies, 17 runs (24 atoms, 160 k-points): from 12 s (bands at 36 k-points) to 81 s (bands at 320 k-points) on 16 vCPUs, summing to 14 min.", "r²SCAN single point with band energies, 4 runs (24 atoms, 160 k-points): from 4 s (bands at 320 k-points) to 5 s (bands at 409 k-points) on one H100 GPU, summing to 18 s.", "BoltzTraP2, band interpolation and Boltzmann transport, 5 runs (24 atoms, 9 bands): from 4 s (36 irreducible k-points) to 16 s (1,188 irreducible k-points) on 4 vCPUs (AMD EPYC), summing to 34 s.", "BoltzTraP2, band interpolation and Boltzmann transport (24 atoms, 9 bands, 3,272 irreducible k-points): 48 s on 32 vCPUs (Intel Xeon).", "Together these used 4.2 vCPU-hours and 18 s of an H100."]}}